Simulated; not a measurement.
{"subject": "Diffusion of one Al adatom at a B step (with a triangular microfacet), with Si in every second site of its edge, of Al(111)", "series": ["Al adatoms at a B step (with a triangular microfacet) of Al(111), with a solute in its edge, in which the solute changes"], "substrate": "The cell has Al₉₄Si₂ and one adatom, in 11.28 × 13.23 Å at 90°, and is 25.3 Å high. It was cut from the fcc crystal (a = 3.990 Å in r²SCAN+rVV10), with close-packed rows along x, and its lowest 48 atoms are held. The slab is the vicinal (3 3 2) face, whose straight steps have no kinks and lie only five or six rows apart. The added element's arrangement is a chosen model, and wasn't compared with others, such as mixed, clustered or misfitted ones. The clean slab was relaxed in each semilocal method, also from one random shake, which found nothing lower by over 0.02 eV. No other reconstruction was tried, whatever the real face does.", "method": {"r²SCAN+rVV10": "Plane-wave PAW in the DFT code, with a cutoff of 450 eV (the middle of a smooth one), 3 × 3 k-points centred on Γ, Gaussian smearing of 0.15 eV extrapolated to zero, and a dipole correction. Sites and saddles were run without spin, unless a test of each found a lower magnetic state. Each site and saddle is converged to 0.03 eV/Å on DFT's own forces, and each saddle's DFT curvature along its path is negative or nearly zero, unless a doubt says otherwise. Forces had an SCF tolerance of 1e-6 eV an atom, which is looser than the default. Each energy had the default, and the program's search for lower electronic states.", "PBEsol": "Converged in the same way at its own lattice constant (+0.6%), with a cutoff of 420 eV. r²SCAN+rVV10's points didn't give its barriers, so it had a search of its own, from those paths.", "RPBE": "Converged in the same way at its own lattice constant (+1.9%), with a cutoff of 420 eV. r²SCAN+rVV10's points didn't give its barriers, so it had a search of its own, from those paths.", "search": "The learned potential PET-MAD-S v1.6.0 and then PET-OMAD-S v1.0.0, corrected to this case's 48 r²SCAN+rVV10 points, proposed the structures. From 26 unlike places it found 4 sites and traced 5 paths between sites, and 5 exchanges with one surface atom, of which DFT followed the lowest if it came within about 0.6 eV of the hops. Every energy here is DFT's, but which sites a saddle joins, and the stability of each point in other directions, rest on that corrected potential.", "left_out": "The energies have no zero-point or thermal part, and no spin–orbit coupling. The cell is neutral, and the surface has no defects but those named."}, "known_errors": ["Against 5 measured barriers along steps, r²SCAN+rVV10's median error is 35% (0.27 eV), and against 10 measured Ehrlich–Schwoebel barriers it is 0.15 eV (120% of their mean size), with 0.68 eV the worst. PBEsol's are 39% and 136%, and RPBE's 30% and 98%. Always guessing the median measured value would err by 18% and 0.05 eV (44%), so both miss our marks. It was noticed afterwards that one measured descent probably counts from a trap at the step's brink. Counted so, r²SCAN+rVV10's median error falls to 0.10 eV (85%), which still misses. Real steps have kinks, at which descent can be easier. On flat faces, mostly of metals, r²SCAN+rVV10's barriers have a median error of 26% against 87 measurements, which misses our mark of 20%.", "Against 26 measured adsorption energies of metal atoms, nearly all on metals, r²SCAN+rVV10's median error is 26% (0.53 eV; always guessing the measured median gives 15%), and it binds too strongly in 21. That misses our mark of 10%.", "A harder search from other starts, begun on another potential, was made for 7 random cases of this sort (1 slower one had not ended, and may do worse). It changed none of 27 barriers by over 0.03 eV, and 1 more had a value in only one of the searches. Rearranged structures are only met by chance, and it met one over 0.1 eV below the usual search's lowest in none of those cases.", "In 4 random cases at steps, one more layer with a finer k-mesh and more vacuum changed barriers by a mean of 0.02 eV (4% of their mean size) and at most 0.05 eV, and adsorption energies by a mean of 0.01 eV (1% or less of their mean size) and at most 0.01 eV. It changed one case's Ehrlich–Schwoebel barriers by more, from +0.09 to -0.06 eV by a hop, and from -0.07 to -0.16 by exchange. Wider terraces weren't tried. "], "meanings": "An adsorption energy is from the clean slab and the free atom, and is negative where the atom binds. The terrace's hop runs along the step, between the first and second rows behind the edge's own. A barrier for descending counts from the lowest site at the brink, or from the terrace's if the brink has none. An Ehrlich–Schwoebel barrier is the descent's saddle less that of the terrace's hop. In an exchange the adatom takes the place of an atom of the edge, and pushes it out to the step's foot. Exchange on the terrace and along the foot isn't covered, though on some (100) faces it is the terrace's easier move.", "doubts": ["Some of these results are doubtful; see the notes after them."], "energies_eV": {"barrier for hopping on the terrace": {"PBEsol": 0.104, "RPBE": 0.101}, "barrier for hopping along the step's foot": {"r²SCAN+rVV10": 0.407, "PBEsol": 0.386, "RPBE": 0.342}, "barrier for descending by a hop": {"r²SCAN+rVV10": 0.014, "PBEsol": 0.02, "RPBE": 0.016}, "barrier for descending by exchange": {"r²SCAN+rVV10": 0.087, "PBEsol": 0.049, "RPBE": 0.073}, "energy at the step's foot, from the terrace": {"r²SCAN+rVV10": -0.7, "PBEsol": -0.687, "RPBE": -0.554}, "adsorption energy at the step's foot": {"r²SCAN+rVV10": -3.472, "PBEsol": -3.548, "RPBE": -2.917}}, "agreement_between_methods": ["The barrier for hopping along the step's foot spans 0.065 eV among these 3 methods, or 17% of their mean size.", "The adsorption energy at the step's foot spans 0.631 eV among these 3 methods, or 19% of their mean size.", "Of descent by a hop and descent by exchange, descent by a hop is lower in r²SCAN+rVV10, PBEsol and RPBE.", "They agree on the sign of each energy that more than one of them gives."], "rates_per_second": {"about": "At 25, 100, 250 and 400 °C, for crossing one copy of that saddle from the site that its barrier counts from, by transition-state theory with no tunnelling or recrossing. Every method takes r²SCAN+rVV10's prefactors, which treat the adatom alone, on a held slab, as a quantum harmonic oscillator. The prefactors haven't been checked against measurements, and an error of 0.1 eV in a barrier changes a rate 49-fold at 25 °C and 5.6-fold at 400 °C.", "hopping on the terrace": {"prefactor": "4.2e12, 4.2e12, 4.2e12, 4.2e12 (from vibrations of 3.9, 4.2 and 6.5 THz at the site, and 4.1 and 6.3 THz across the saddle)", "note": "The barrier is under 3 kT from 250 °C in r²SCAN+rVV10, PBEsol and RPBE. The motion is then no longer by separate hops, and the rate is only a scale.", "r²SCAN+rVV10": "3.3e10, 8.6e10, 2.6e11, 4.8e11", "PBEsol": "7.4e10, 1.7e11, 4.2e11, 6.9e11", "RPBE": "8.3e10, 1.8e11, 4.4e11, 7.3e11", "fastest_over_slowest": "2.5, 2.1, 1.7, 1.5"}, "hopping along the step's foot": {"prefactor": "3.8e12, 3.8e12, 3.8e12, 3.8e12 (from vibrations of 4.2, 5.7 and 6.6 THz at the site, and 5.3 and 7.9 THz across the saddle)", "r²SCAN+rVV10": "5.0e5, 1.2e7, 4.5e8, 3.4e9", "PBEsol": "1.1e6, 2.3e7, 7.2e8, 4.9e9", "RPBE": "6.3e6, 9.1e7, 1.9e9, 1.0e10", "fastest_over_slowest": "13, 7.5, 4.2, 3.1"}, "descending by a hop": {"prefactor": "2.7e12, 2.7e12, 2.7e12, 2.7e12 (from vibrations of 2.9, 6.1 and 7.0 THz at the site, and 5.9 and 7.9 THz across the saddle)", "note": "The barrier is under 3 kT from 25 °C in r²SCAN+rVV10, PBEsol and RPBE. The motion is then no longer by separate hops, and the rate is only a scale.", "r²SCAN+rVV10": "1.6e12, 1.7e12, 2.0e12, 2.1e12", "PBEsol": "1.2e12, 1.4e12, 1.7e12, 1.9e12", "RPBE": "1.4e12, 1.6e12, 1.9e12, 2.0e12", "fastest_over_slowest": "1.3, 1.2, 1.1, 1.1"}, "descending by exchange": {"prefactor": "4.2e12, 4.2e12, 4.2e12, 4.2e12 (assumed to be that for hopping on the terrace, so these rates may be tenfold off or more)", "note": "The barrier is under 3 kT from 25 °C in PBEsol and RPBE, and from 100 °C in r²SCAN+rVV10. The motion is then no longer by separate hops, and the rate is only a scale.", "r²SCAN+rVV10": "1.4e11, 2.8e11, 6.1e11, 9.3e11", "PBEsol": "6.3e11, 9.1e11, 1.4e12, 1.8e12", "RPBE": "2.5e11, 4.3e11, 8.3e11, 1.2e12", "fastest_over_slowest": "4.4, 3.3, 2.3, 1.9"}}, "sites_and_saddles_in_r²SCAN+rVV10": {"terrace site": {"nearest_neighbours_A": "2 Al at 2.65, 1 Al at 2.66", "distance_beyond_the_edge's_row_A": -3.99, "height_over_the_edge's_row_A": 2.09, "most_displaced_atom_of_the_slab": "Al, by 0.10 Å", "adatom's_Hirshfeld_moment_muB": 0.0, "change_in_the_work_function_eV": 0.06, "atoms_around_the_adatom_A": "Al 0.00 0.00 0.00; Al -1.52 -0.44 -2.13; Al 1.49 -0.45 -2.15; Al 0.00 2.05 -1.70; Al -0.02 -2.81 -2.58; Al 2.83 1.98 -1.70; Al -2.88 1.97 -1.71"}, "saddle on the terrace": {"nearest_neighbours_A": "1 Al at 2.64, 1 Al at 2.70, 1 Al at 2.71", "distance_beyond_the_edge's_row_A": -3.31, "height_over_the_edge's_row_A": 2.16, "most_displaced_atom_of_the_slab": "Al, by 0.12 Å", "adatom's_Hirshfeld_moment_muB": 0.0, "change_in_the_work_function_eV": 0.09, "adatom's_rough_share_of_the_motion_along_the_path": 0.7, "atoms_around_the_adatom_A": "Al 0.00 0.00 0.00; Al 0.00 -1.15 -2.37; Al -1.45 1.34 -1.85; Al 1.45 1.34 -1.85; Al -2.82 -1.08 -2.29; Al 2.82 -1.08 -2.29; Si 0.00 3.63 -1.70"}, "site at the brink": {"energy_over_the_terrace_site_eV": -0.112, "nearest_neighbours_A": "1 Si at 2.48, 1 Al at 2.57, 1 Al at 2.76", "distance_beyond_the_edge's_row_A": -0.07, "height_over_the_edge's_row_A": 1.75, "most_displaced_atom_of_the_slab": "Al, by 0.39 Å", "adatom's_Hirshfeld_moment_muB": 0.0, "change_in_the_work_function_eV": 0.04, "atoms_around_the_adatom_A": "Al 0.00 0.00 0.00; Si 1.65 0.36 -1.81; Al -1.92 0.46 -1.64; Al -0.17 -1.93 -1.96; Al -0.14 1.72 -3.51; Al 2.74 -1.99 -2.09; Al -3.01 -2.02 -2.11"}, "saddle of the descent by a hop": {"energy_over_the_terrace_site_eV": -0.099, "nearest_neighbours_A": "1 Si at 2.44, 1 Al at 2.54", "distance_beyond_the_edge's_row_A": 0.51, "height_over_the_edge's_row_A": 1.59, "most_displaced_atom_of_the_slab": "Al, by 0.42 Å", "adatom's_Hirshfeld_moment_muB": 0.0, "change_in_the_work_function_eV": 0.01, "adatom's_rough_share_of_the_motion_along_the_path": 0.94, "atoms_around_the_adatom_A": "Al 0.00 0.00 0.00; Si 1.68 -0.29 -1.75; Al -1.97 -0.19 -1.60; Al -0.15 -2.40 -1.89; Al -0.14 1.09 -3.35; Al 2.75 -2.61 -2.03"}, "saddle of the descent by exchange": {"energy_over_the_terrace_site_eV": -0.025, "nearest_neighbours_A": "1 Si at 2.47, 1 Al at 2.52, 1 Al at 2.61", "distance_beyond_the_edge's_row_A": -0.24, "height_over_the_edge's_row_A": 1.38, "most_displaced_atom_of_the_slab": "Al, by 0.95 Å, with its neighbours 1 Si at 2.50, 1 Al at 2.52, 1 Al at 2.57, 1 Al at 2.86 Å", "adatom's_Hirshfeld_moment_muB": 0.0, "change_in_the_work_function_eV": -0.08, "adatom's_rough_share_of_the_motion_along_the_path": 0.21, "atoms_around_the_adatom_A": "Al 0.00 0.00 0.00; Si -1.98 0.43 -1.42; Al 1.85 1.20 -1.21; Al -0.21 -2.04 -1.60; Al 2.62 -1.80 -1.65; Al -0.18 1.81 -3.13; Al 1.23 -0.53 -3.68; Al -3.08 -1.92 -1.70; Al -1.60 -0.61 -3.78"}, "site at the step's foot": {"energy_over_the_terrace_site_eV": -0.7, "nearest_neighbours_A": "1 Si at 2.62, 2 Al at 2.67, 1 Al at 2.75, 1 Al at 2.94", "distance_beyond_the_edge's_row_A": 2.19, "height_over_the_edge's_row_A": -0.01, "most_displaced_atom_of_the_slab": "Al, by 0.22 Å", "adatom's_Hirshfeld_moment_muB": 0.0, "change_in_the_work_function_eV": 0.01, "atoms_around_the_adatom_A": "Al 0.00 0.00 0.00; Si 1.38 -2.18 -0.49; Al -0.17 -0.87 -2.52; Al -1.67 -2.05 -0.34; Al 1.27 1.59 -1.86; Al -1.57 1.58 -1.92; Al 2.69 -0.77 -2.37; Al -3.02 -0.78 -2.41"}, "saddle along the step's foot": {"energy_over_the_terrace_site_eV": -0.293, "nearest_neighbours_A": "1 Si at 2.47, 1 Al at 2.62, 2 Al at 2.86", "distance_beyond_the_edge's_row_A": 2.13, "height_over_the_edge's_row_A": -0.0, "most_displaced_atom_of_the_slab": "Si, by 0.27 Å", "adatom's_Hirshfeld_moment_muB": 0.0, "change_in_the_work_function_eV": 0.0, "adatom's_rough_share_of_the_motion_along_the_path": 0.79, "atoms_around_the_adatom_A": "Al 0.00 0.00 0.00; Si 0.00 -2.44 -0.37; Al 0.00 1.70 -1.99; Al -1.43 -0.75 -2.36; Al 1.43 -0.75 -2.36; Al -2.82 -2.08 -0.36; Al 2.82 -2.08 -0.36; Al 2.84 1.66 -2.00; Al -2.84 1.66 -2.00"}}, "clean_surface": {"work_function_eV": {"r²SCAN+rVV10": 4.2, "PBEsol": 4.17, "RPBE": 4.05}}, "free_atom": {"moment_muB": {"r²SCAN+rVV10": 1.0, "PBEsol": 1.0, "RPBE": 1.0}}, "notes_on_the_results": {"doubts": ["RPBE converged on a lower saddle than the one given, which the search's last paths don't include, so it may have missed a lower route."]}, "run_times": ["r²SCAN+rVV10 relaxation of a bulk metal in the DFT code (1 atoms): 7 s on 8 vCPUs (AMD EPYC).", "r²SCAN+rVV10 relaxation of a clean slab (96 atoms): 161 s on 16 vCPUs (AMD EPYC).", "search for sites and paths on the learned potential PET-MAD-S v1.6.0 (97 atoms): 855 s on 8 vCPUs (AMD EPYC).", "r²SCAN+rVV10 single points that steer the search in the DFT code, 6 runs (97 atoms): 65 to 224 s each on 16 vCPUs (AMD EPYC, Intel Xeon, Intel Xeon 6975P-C).", "search for sites and paths on the learned potential PET-OMAD-S v1.0.0, corrected to the DFT points so far, 13 runs (97 atoms): 161 to 514 s each on 8 vCPUs (AMD EPYC, Intel Xeon).", "r²SCAN+rVV10 points that settle a minimum, and its search for lower states, in the DFT code, 3 runs (97 atoms): 128 to 263 s each on 16 vCPUs (AMD EPYC, Intel Xeon).", "r²SCAN+rVV10 points that settle a saddle, and its search for lower states, in the DFT code, 8 runs (97 atoms): 216 to 532 s each on 16 vCPUs (AMD EPYC, AMD EPYC 9755, Intel Xeon, Intel Xeon 6975P-C).", "r²SCAN+rVV10 single point of a clean slab, with the search for lower states, in the DFT code (96 atoms): 343 s on 16 vCPUs (AMD EPYC).", "r²SCAN+rVV10 states of a free atom in the DFT code (1 atoms): 222 s on 8 vCPUs (AMD EPYC).", "r²SCAN+rVV10 single points for the adatom's vibrations in the DFT code, 6 runs (97 atoms): 135 to 359 s each on 16 vCPUs (AMD EPYC 9755, Intel Xeon).", "PBEsol relaxation of a bulk metal in the DFT code (1 atoms): 5 s on 8 vCPUs (AMD EPYC).", "PBEsol relaxation of a clean slab, 2 runs (96 atoms): 28 to 205 s each on 16 vCPUs (AMD EPYC 9755).", "PBEsol single point of a clean slab, with the search for lower states, in the DFT code (96 atoms): 289 s on 16 vCPUs (AMD EPYC 9755).", "PBEsol states of a free atom in the DFT code (1 atoms): 65 s on 8 vCPUs (AMD EPYC).", "PBEsol points that settle a minimum, and its search for lower states, in the DFT code, 4 runs (97 atoms): 82 to 178 s each on 16 vCPUs (AMD EPYC, Intel Xeon, Intel Xeon 6975P-C).", "PBEsol points that settle a saddle, and its search for lower states, in the DFT code, 7 runs (97 atoms): 91 to 271 s each on 16 vCPUs (AMD EPYC, Intel Xeon, Intel Xeon 6975P-C).", "PBEsol single points that steer the search in the DFT code, 3 runs (97 atoms): 26 to 101 s each on 16 vCPUs (AMD EPYC, AMD EPYC 9755, Intel Xeon 6975P-C).", "RPBE relaxation of a bulk metal in the DFT code (1 atoms): 6 s on 8 vCPUs (AMD EPYC).", "RPBE relaxation of a clean slab, 2 runs (96 atoms): 25 to 158 s each on 16 vCPUs (Intel Xeon, Intel Xeon 6975P-C).", "RPBE single point of a clean slab, with the search for lower states, in the DFT code (96 atoms): 328 s on 16 vCPUs (AMD EPYC 9755).", "RPBE states of a free atom in the DFT code (1 atoms): 41 s on 8 vCPUs (AMD EPYC).", "RPBE points that settle a minimum, and its search for lower states, in the DFT code, 4 runs (97 atoms): 104 to 196 s each on 16 vCPUs (AMD EPYC, AMD EPYC 9755, Intel Xeon 6975P-C).", "RPBE points that settle a saddle, and its search for lower states, in the DFT code, 8 runs (97 atoms): 79 to 255 s each on 16 vCPUs (AMD EPYC, AMD EPYC 9755, Intel Xeon, Intel Xeon 6975P-C).", "RPBE single points that steer the search in the DFT code, 3 runs (97 atoms): 17 to 114 s each on 16 vCPUs (AMD EPYC, AMD EPYC 9755, Intel Xeon)."]}